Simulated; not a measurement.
{"fragment": "COH", "formula": "CHO", "face": "Pt(111)", "about": "Part of a network of reactions for the thermal atomic layer deposition of Pt on itself. The slab was cut from the crystal at rev-vdW-DF2's lattice (a = 3.954 Å), and is 6.8 Å thick, with its lowest 50% of atoms held. In rev-vdW-DF2's tests of this slab with Cl, CO and an adatom, a finer k-mesh than the energies' moved an energy of adsorption by up to 0.02 eV (1.5%), a wider cell (where the site was the same) by 0.03 eV (1.7%), and more held layers by 0.04 eV (2.7%), where the percentages are of those energies' mean size.", "method": "Plane-wave PAW DFT. rev-vdW-DF2 made the structures and vibrations, from starts that learned potentials proposed, and r²SCAN+rVV10, optB88-vdW and RPBE are single points on those structures. optB88-vdW is close kin to rev-vdW-DF2, so their agreement shows little, and RPBE has no dispersion, so it binds large fragments too weakly. A star marks what is adsorbed. Each fragment is alone in its cell on a clean face, where a film that grows is crowded and rough. Energies are electronic, with no zero-point energy unless they say so. The slab is Pt76, with its lowest 38 atoms held, in a cell of 1.29 nm² by 22.5 Å, with a dipole correction. Its k-mesh is 2×2 shifted for structures and 3×3 shifted for energies, which are extrapolated from a Gaussian smearing of 0.2 eV. Each energy had a search for lower electronic states. rev-vdW-DF2's also tested for a magnet, and the other methods have spin only where it found one. Free molecules and solids were relaxed in rev-vdW-DF2 too, in cells and meshes of their own, and each method has one cutoff for them and the slab. Atoms count as bonded within 1.22 times the sum of their covalent radii plus 0.1 Å, and hollows of different stacking aren't told apart. Wavenumbers are with the slab held still, so by the reduced mass the stretch of a bond to one of its atoms is too low, by up to about half where that atom is much the lighter.", "search": "The learned potential PET-MAD relaxed 40 starts, which were made by docking it at random sites. It then tried 16 changes to the lowest. Another learned potential relaxed 96 more starts. DFT relaxed 2 of the proposed structures.", "known_errors": ["Against 9 binding energies of H, O and small molecules on Ru, Rh and Ir, derived from measurements, the mean absolute error was 0.33 eV (29% of the mean size) in rev-vdW-DF2, 0.49 (43%) in r²SCAN+rVV10, 0.33 (29%) in optB88-vdW and 0.29 (25%) in RPBE. In rev-vdW-DF2, all of them were too strong. RPBE's error is mostly that of NH₃ and two alkanes, which it binds too weakly or not at all. In rev-vdW-DF2, 7 differences between them of over 0.2 eV (0.61 on average) were 25% off, and 100% had the right sign. So rev-vdW-DF2 missed our pass mark (0.2 eV and 25%, with differences under 50% off and 85% right in sign). Trends between faces are barely tested. No measured case had a halogen, a precursor or a large ligand, or was on Mo or a compound.", "A random 75 early fragments were searched again, about three times as hard and from another seed. In rev-vdW-DF2 that found a state over 0.1 eV lower (3% of a mean formation energy) in 6 of them, by at most 0.8 eV. The larger ones among them had had about 50 to 65 starts on PET-MAD, where later ones have 112."], "first_starts_that_became_something_else_on_PET-MAD": {"CO* + H*": 9}, "formation_energy_eV": {"reaction": "CH4(g) + H2O(g) → COH* + 2.5 H2(g)", "rev-vdW-DF2": 0.85, "r²SCAN+rVV10": 0.83, "optB88-vdW": 0.9, "RPBE": 1.48, "range": "0.65 eV, 64% of their mean size (0.07 eV without RPBE)", "signs": "agree"}, "in_rev-vdW-DF2": {"bonded": "C to 3 Pt", "bonds_to_the_slab_Å": {"C1–Pt(s)": [1.99, 2.02, 2.02]}, "own_bonds_Å": {"C1–O2": 1.33, "O2–H3": 0.98}, "bader_charge_e": -0.03, "bader_charges_e": {"C1": 0.44, "O2": -1.06, "H3": 0.59}, "work_function_eV": {"clean": 5.95, "with_it": 5.58}, "d_band_centre_of_the_bonded_atoms_when_clean_eV": -2.18, "largest_move_of_a_slab_atom_Å": 0.16, "wavenumbers_cm-1": "139 182 193 386 465 502 1118 1246 3548", "poses_and_their_eV_above_it_on_the_structures_mesh": [["C to 3 Pt", 0.0], ["C to 3 Pt", 0.09]], "structure_Å": "C1 0.00 0.00 1.26; O2 0.02 0.00 2.59; H3 -0.88 -0.11 2.95; Pt(s) -0.70 -1.53 0.13; Pt(s) -1.03 1.33 0.13; Pt(s) 1.63 0.19 0.14"}, "run_times": ["a search for a fragment's poses with the learned potential PET-MAD (79 atoms): 203 s on 16 vCPUs (AMD EPYC).", "relaxations with a learned potential, and not DFT (79 atoms): 11 s on one shared H100.", "rev-vdW-DF2 relaxation of a slab, 3 runs (76 to 79 atoms): 71 to 140 s each on 16 vCPUs (AMD EPYC, Intel Xeon).", "rev-vdW-DF2 single point on a slab, with a search for lower electronic states, 3 runs (76 to 79 atoms): 46 to 838 s each on 16 vCPUs (AMD EPYC, Intel Xeon).", "r²SCAN+rVV10 single point on a slab, with a search for lower electronic states, 2 runs (76 to 79 atoms): 202 to 208 s each on 16 vCPUs (AMD EPYC).", "optB88-vdW single point on a slab, with a search for lower electronic states, 2 runs (76 to 79 atoms): 71 to 265 s each on 16 vCPUs (AMD EPYC, Intel Xeon).", "RPBE single point on a slab, with a search for lower electronic states, 2 runs (76 to 79 atoms): 50 to 78 s each on 16 vCPUs (AMD EPYC).", "rev-vdW-DF2 force constants of an adsorbate by finite differences in the DFT code (79 atoms): 484 s on 16 vCPUs (AMD EPYC)."]}